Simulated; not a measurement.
{"property": "core-level binding energies and their shifts (XPS)", "surface": "bare β-Si₃N₄(0001)", "species": "Si2H6 (disilane), adsorbed whole. 1 of its H is bonded to 1 Si of the surface.", "structure_from": "r²SCAN+rVV10 in our DFT code relaxed it, after a search with a learned potential. It's the lowest structure found in which the adsorbate stays whole, but the search also met a lower product of a reaction. In that functional it lies at -1.16 eV from the clean slab and the free adsorbate.", "series": ["Core levels after adsorption of Si2H6 on β-Si₃N₄(0001), changing how the surface is ended"], "slab": "The slab was cut from the bulk crystal, with five atomic planes. Its lowest layers are held at the bulk's places, and their cut bonds are capped with H. Its top was annealed with the learned potential PET-MAD-S 1.6, and r²SCAN+rVV10 then chose among several forms. Here its cell has 47 Si, 60 N and 24 H in all, on 1.50 nm², which makes 0.67 of the added species per nm². This is the cleaved face, whose threefold Si and twofold N atoms have states in the gap. The crystal's own narrow channels run straight through the slab, to its held back. The clean face is metastable, as a rearranged form of a slab of 123 atoms lies about 1.5 eV lower in r²SCAN+rVV10.", "definition": "A binding energy is the energy that takes one electron out of that atom's core shell, with the other electrons relaxed and the nuclei held, as in the main line of an X-ray photoelectron spectrum (XPS). It counts from the clean face's vacuum level, with the substrate's own lines held where they are on the clean face, as spectra are aligned in practice. A measured spectrum counts from the sample's Fermi level, and so lies several eV lower, so it's the distances between the lines here, the substrate's included, that compare with one. A shift is this line less the other, so that a positive one is a higher binding energy. Its initial-state part is the change in the depth of the shell's Kohn–Sham level without a hole, and its final-state part is the rest, which is negative where the hole is better screened. Satellites, multiplets and vibrations are left out.", "method": "Plane-wave PAW DFT in VASP 6.6.1, in r²SCAN, HSE06 and PBEsol, all on that one structure, with a cutoff of 450 eV, real-space projectors, Gaussian smearing of 0.05 eV, the Γ point, and the Coulomb kernel cut off across the vacuum. The PAW files are Si_GW, N_GW and H. Each energy is the difference of two self-consistent total energies, with and without the hole (ΔSCF). The hole is spherical and has no spin, and the rest of the core is frozen. The runs have no spin. The electron leaves the slab. Our own classical correction turns the thin slab, with a hole in every cell, into a thick solid with one hole. It treats the hole as a charge in a layered dielectric (after Komsa and Pasquarello, Phys. Rev. Lett. 110, 095505, 2013), whose permittivity is the slab's own answer to a field in r²SCAN. With a hole the bands' fillings are held, with few or no empty bands, so VASP's warnings of too few bands and of their order are expected. The energy is minimised until a step gains under 3 meV, or for at most 16 steps (twice, if those still gain over 30), in PBEsol from the ground state's orbitals, and then in each other functional from the last one's. That aims at the state which grows out of the ground state, though where the hole pulls an empty level down, electrons can drift into it. Charges are Bader's, from critic2, and count the hole's own. They're only a rough guide to a shift, since a hole makes its atom's basin swell, and the border between two atoms of one element moves easily. So a species' gain of Bader electrons overstates what the hole draws from the slab, most of all where its atom is bonded to the surface. A bond here is a distance within about 0.4 Å of the sum of two covalent radii.", "scale": "The calculation gives only differences, so each functional is made to match one measured line of each element, which no shift depends on: Si 2p3/2 at 107.1 eV in SiH4 gas (our estimate from the 107.3 eV that Ozaki et al., 2016 give for Si 2p, which we take for the doublet's centre); N 1s at 405.52 eV in NH3 gas (as given by Jana and Herbert, 2023).", "known_errors": "Our lab check was on OH, water and small molecules on oxides, half of them on TiO₂. r²SCAN missed 14 measured shifts between two lines of one element in one sample by 0.30 eV on average, or 11% of their mean size (HSE06 by 0.31 eV and PBEsol by 0.29 eV), and by 1.1 at most, and had the right sign in 14 of the 14 of 0.2 eV or more. It missed 4 distances between lines of unlike elements by 0.34 eV on average, or 0.16% (HSE06 by 0.26 eV and PBEsol by 0.53 eV), and by 0.5 at most. That met our own marks. It had no case like this one, with such a species on this sort of substrate, so these values' errors may be larger. On the molecules by which we chose the PAW files, r²SCAN's shifts differed on average from those of all-electron PySCF, whose whole core relaxes, by 0.18 eV for Si (7%; 6 molecules; 0.11 eV in the final-state part alone) and 0.04 eV for N (1%; 8 molecules; 0.02 eV in the final-state part alone). In tests on a few insulators and semiconductors, a line moved by 0.03 eV on average and 0.16 at most with the holes twice as far apart, at the same coverage (21 holes, in PBEsol); by 0.03 eV on average and 0.10 at most with a thicker slab (9 holes, in PBEsol); by 0.01 eV on average and 0.08 at most with a finer k-mesh (15 holes, in PBEsol); by 0.03 eV on average and 0.13 at most with a cutoff of 600 eV and exact projectors (9 holes, in r²SCAN). Between our thin slabs of one compound, the distance of the substrate's own lines from each other varies by up to about 0.4 eV (0.7 in SrTiO₃). No shift of a surface species from a free molecule was checked against measurements, and such a one also has the error of the face's vacuum level. The lines are for this coverage, and include the field of the species in the other cells. In three PBEsol tests outside metals, a quarter of the coverage moved a line by 0.14 to 0.37 eV, or 14 to 27% of the species' change to the vacuum level. A line also depends on its structure: bonds 0.02 Å shorter moved one molecule's Hf 4f by 0.22 eV.", "substrate": {"about": "Its own lines are of a hole on one atom near the clean slab's middle, which is only 3 Å under its outermost atoms, moved by their initial-state shifts to the mean of that element's atoms there.", "binding_energy_eV": {"Si 2p3/2": {"r²SCAN": 106.81, "HSE06": 106.81, "PBEsol": 106.73}, "N 1s": {"r²SCAN": 402.64, "HSE06": 402.66, "PBEsol": 402.81}}, "standard_deviation_of_those_atoms'_levels_in_r²SCAN_eV": {"Si": 0.15, "N": 0.25}, "electronic_permittivity_in_the_slab's_middle_in_r²SCAN": 4.3, "change_of_the_vacuum_level_from_the_clean_face's_in_r²SCAN_eV": -0.47}, "lines": [{"line": "Si 2p3/2", "atom": "Si1", "which_is": "Si in Si2H6, bonded to 3 H and Si", "atoms_like_it_with_itself": 1, "bond_lengths_ang": {"H": [1.47, 1.48, 1.49], "Si": [2.33]}, "height_over_the_clean_face's_outermost_heavy_atom_ang": 2.5, "binding_energy_eV": {"r²SCAN": 106.05, "HSE06": 106.1, "PBEsol": 106.04}, "shifts": [{"from": "the substrate's own line", "eV": {"r²SCAN": -0.76, "HSE06": -0.71, "PBEsol": -0.69}, "initial-state_part_in_r²SCAN_eV": -0.96, "final-state_part_in_r²SCAN_eV": 0.2}, {"from": "free Si2H6's Si bonded to 3 H and Si", "eV": {"r²SCAN": -0.53, "HSE06": -0.49, "PBEsol": -0.59}, "initial-state_part_in_r²SCAN_eV": 0.74, "final-state_part_in_r²SCAN_eV": -1.27}], "in_r²SCAN": {"bader_charge_without_and_with_the_hole_e": [2.31, 0.84], "species'_gain_of_bader_electrons_with_the_hole": 0.17, "correction_for_the_hole's_images_already_included_eV": 2.24}}, {"line": "Si 2p3/2", "atom": "Si2", "which_is": "Si in Si2H6, bonded to 3 H and Si", "atoms_like_it_with_itself": 1, "bond_lengths_ang": {"H": [1.47, 1.49, 1.56], "Si": [2.33]}, "height_over_the_clean_face's_outermost_heavy_atom_ang": 2.1, "binding_energy_eV": {"r²SCAN": 106.71, "HSE06": 106.82, "PBEsol": 106.64}, "shifts": [{"from": "the substrate's own line", "eV": {"r²SCAN": -0.1, "HSE06": 0.01, "PBEsol": -0.08}, "initial-state_part_in_r²SCAN_eV": 0.0, "final-state_part_in_r²SCAN_eV": -0.1}, {"from": "free Si2H6's Si bonded to 3 H and Si", "eV": {"r²SCAN": 0.13, "HSE06": 0.22, "PBEsol": 0.02}, "initial-state_part_in_r²SCAN_eV": 1.69, "final-state_part_in_r²SCAN_eV": -1.56}], "in_r²SCAN": {"bader_charge_without_and_with_the_hole_e": [1.56, 0.87], "species'_gain_of_bader_electrons_with_the_hole": 0.26, "correction_for_the_hole's_images_already_included_eV": 2.14}}, {"line": "Si 2p3/2", "atom": "Si3", "which_is": "surface Si bonded to 3 N and H", "atoms_like_it_with_itself": 1, "bond_lengths_ang": {"N": [1.61, 1.72, 1.78], "H": [1.65]}, "height_over_the_clean_face's_outermost_heavy_atom_ang": -0.3, "binding_energy_eV": {"r²SCAN": 106.95, "HSE06": 107.03, "PBEsol": 106.86}, "shifts": [{"from": "the substrate's own line", "eV": {"r²SCAN": 0.14, "HSE06": 0.22, "PBEsol": 0.13}, "initial-state_part_in_r²SCAN_eV": 0.24, "final-state_part_in_r²SCAN_eV": -0.1}], "in_r²SCAN": {"bader_charge_without_and_with_the_hole_e": [2.96, 2.73], "correction_for_the_hole's_images_already_included_eV": 1.91}}], "agreement_of_the_functionals": {"shifts_whose_sign_they_agree_on": 3, "shifts_whose_sign_they_disagree_on": 0, "other_shifts_within_0.1_eV_of_zero_in_one_or_more": 2, "their_mean_span": "0.11 eV, or 34% of the shifts' mean size"}, "clean_face's_top_atoms'_binding_energies_in_r²SCAN_eV": ["Si bonded to 3 N, 0.5 Å deep: 107.24", "Si bonded to 4 N, 1.6 Å deep: 106.64"], "structure": {"about": "In Å, with z along the outward normal. The atoms with lines are numbered, and the rest of the species and the slab's nearest atoms follow.", "cell_ang": [[13.158, 0.0, 0.0], [-6.579, 11.395, 0.0], [0.0, 0.0, 22.0]], "atoms": ["Si1 0.00 0.00 0.00", "Si2 -1.92 1.27 -0.38", "Si3 -2.28 2.94 -2.82", "H 0.43 0.22 1.41", "H -0.31 -1.44 -0.17", "H 1.04 0.46 -0.94", "H -3.22 0.62 -0.65", "H -1.50 2.08 -1.65", "H -2.13 2.42 0.54", "N -3.88 3.02 -2.70", "N -1.62 2.10 -4.18", "N -1.45 4.47 -2.49", "N -1.44 -0.32 -2.70", "N 2.71 -0.75 -2.70", "Si -4.79 3.09 -4.09", "Si -2.15 2.88 -5.64", "N 1.01 3.07 -2.69", "Si 0.22 4.44 -2.95", "Si -0.96 0.50 -4.12", "Si -2.25 5.92 -2.95", "N -1.43 -3.14 -2.48", "N -3.87 3.03 -5.62", "N 0.76 0.67 -4.13", "N -1.43 4.47 -5.62", "Si 0.25 -3.16 -2.94", "N -3.39 5.80 -4.20", "N -5.55 -0.72 -2.69", "Si -2.25 -1.68 -2.96", "Si 1.78 -0.72 -4.10"]}, "run_times": ["the ground state of a slab in VASP, in PBEsol and then r²SCAN and then HSE06, with its answer to a field (131 atoms): 1,679 s on 16 vCPUs (Intel Xeon).", "a core hole of a slab in VASP, in PBEsol and then r²SCAN and then HSE06, 3 runs (131 atoms): 942 to 1,022 s each on 16 vCPUs (AMD EPYC, Intel Xeon)."]}